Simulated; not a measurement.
{"material": "amorphous In₄₅Sn₂₉Ga₂₆ oxide", "family": "amorphous oxide semiconductors", "design": {"base": "In", "second": "Sn", "second_percent": 29, "third": "Ga", "third_percent": 26, "fourth": null, "fourth_percent": 0}, "nominal_atomic_percent": {"Ga": 9.83, "In": 17.01, "O": 62.19, "Sn": 10.96}, "method": "One cell of this glass, which learned potentials quenched from the melt and DFT then relaxed. One cell's values scatter about the glass's. Springs kept the hot anions from pairing. So fast a quench leaves more disorder than a real glass has, and the composition may really crystallise or unmix. VASP then calculated the cells in r²SCAN+rVV10 at one k-point, without spin. A cell counts as relaxed if no force is over 0.15 eV/Å. A learned potential proposes how the ions follow a strain or a field, and directions in which it slides are pinned. That can leave one cell's modulus a fifth too high. The moduli are Voigt's averages, an upper bound. Neighbours are counted within 1.32 times the cation's usual distance to its three nearest anions, and their means are over the cations. The mean bond length averages each kind of bond's median. The formation energy is from the elements' crystals and molecules, whose runs had their own cutoff and k-meshes, with no correction. The electrons' responses are plain r²SCAN's. ε∞ is from our DFT code, by perturbation theory on a 3×3×3 mesh, with the cells as VASP had relaxed them. The ions' part of κ is VASP's, with Born charges from a finite field at one k-point. The spectrum is VASP's, of independent electrons on a 3×3×3 mesh, with the empty bands raised by HSE06's shift. Tauc's line is fitted where α is 30,000 to 200,000 per cm, and no gap is given where it ends well below the cells' lowest transitions. The index is at 633 nm, from our DFT code's ε∞, with that spectrum's dispersion.", "check_against_measurements": {"summary": "Against measurements on dense films and bulk glasses of oxides and oxynitrides, this method's mean error, and its root-mean-square error in a change, were: density 1% low and 5% (45 cases); Young's modulus 18% low and 21% (29 cases); index 1% high and 3% (34 cases); dielectric constant κ 3% low and 37% (76 cases); Tauc gap 13% low and 23% (31 cases, and 1 with no value). Over amorphous materials of all sorts, they were 1% high and 2% for 50 bond lengths, and 1% high and 13% for 53 coordination numbers. No formation energy or thermal conductivity was compared. Those cases had ε∞ from VASP's finite field at one k-point, so the index and κ with our DFT code's ε∞ haven't been compared with measurements.", "properties": {"density": {"bar": "met", "least_change_taken_as_resolved": "12%"}, "Young's modulus": {"bar": "missed, with an error in a change of 21% (23% among films), against a bar of 11% and 64% for predicting no change", "least_change_taken_as_resolved": "26%"}, "refractive index": {"bar": "missed, with an error in a change of 4.1% among films, against a bar of 3.5% and 19% for predicting no change", "least_change_taken_as_resolved": "7%"}, "dielectric constant κ": {"bar": "missed, with an error in a change of 37% (45% among films), against a bar of 15% and 90% for predicting no change", "least_change_taken_as_resolved": "57%"}, "mean bond length": {"bar": "missed, with an error in a change of 2.7% among films, against a bar of 2% and 22% for predicting no change", "least_change_taken_as_resolved": "4%"}, "mean coordination number": {"bar": "missed, with an error in a change of 13% (15% among films), against a bar of 10% and 69% for predicting no change", "least_change_taken_as_resolved": "17%"}}}, "atoms_in_the_cell": {"Ga": 10, "In": 16, "O": 61, "Sn": 11}, "density_g_per_cm3": 6.549, "youngs_modulus_gpa": 106.904, "mean_coordination": 5.568, "mean_bond_length_angstrom": 2.079, "formation_energy_ev_per_atom": -1.833, "static_dielectric_constant": 17.196, "refractive_index": 2.139, "bulk_modulus_gpa": 103.667, "shear_modulus_gpa": 40.246, "electronic_dielectric_constant": 4.319, "hse06_gap_between_levels_at_gamma_ev": 2.147, "failures": [], "structure_from_the_learned_potential": {"cubic_cell_side_angstrom": 10.74, "positions_angstrom": {"Ga": [[4.581, 2.007, 5.42], [8.998, 9.35, 6.467], [5.812, 9.701, 5.609], [10.553, 10.557, 3.908], [8.182, 5.765, 10.165], [9.022, 3.055, 9.111], [3.515, 2.769, 1.165], [8.992, 10.364, 9.647], [2.263, 10.532, 5.748], [8.135, 0.406, 1.839]], "In": [[6.493, 7.888, 8.655], [6.83, 0.875, 8.034], [3.882, 7.284, 6.511], [6.743, 7.13, 4.289], [10.217, 2.342, 6.19], [1.874, 2.294, 3.844], [7.543, 1.381, 4.779], [9.05, 4.763, 3.822], [0.657, 7.42, 4.847], [3.322, 7.945, 3.531], [6.624, 2.77, 0.727], [2.728, 4.427, 6.013], [5.367, 7.501, 1.258], [5.27, 4.481, 3.642], [6.287, 4.665, 6.923], [0.464, 7.731, 9.107]], "O": [[10.158, 5.807, 5.237], [2.605, 7.813, 8.587], [0.15, 2.302, 8.186], [4.811, 6.479, 3.063], [4.715, 3.076, 10.543], [7.591, 5.803, 5.785], [7.794, 6.184, 8.413], [3.454, 0.71, 4.573], [4.862, 8.382, 10.014], [1.697, 5.695, 10.564], [2.429, 10.683, 7.605], [10.205, 9.107, 5.079], [7.381, 8.711, 5.802], [4.988, 8.989, 7.339], [9.008, 2.832, 4.574], [2.112, 6.363, 6.037], [7.216, 5.334, 3.086], [10.595, 9.962, 8.871], [4.912, 0.659, 9.014], [6.078, 2.988, 8.093], [9.799, 7.864, 7.427], [2.414, 8.767, 5.313], [10.376, 3.591, 10.329], [8.731, 0.033, 3.5], [0.285, 1.437, 2.883], [2.321, 2.417, 9.629], [0.737, 0.73, 5.329], [6.141, 3.004, 5.059], [6.09, 0.004, 3.924], [3.503, 2.55, 6.842], [7.667, 9.626, 8.569], [6.976, 8.311, 2.51], [8.642, 0.568, 6.514], [4.025, 9.166, 1.989], [4.545, 5.804, 0.422], [1.188, 9.634, 2.991], [10.338, 4.601, 2.14], [7.186, 7.206, 0.077], [4.978, 8.235, 4.874], [7.765, 4.021, 10.235], [1.728, 6.694, 3.103], [3.571, 3.368, 4.316], [3.015, 4.651, 8.421], [8.597, 2.172, 1.477], [1.904, 3.33, 1.768], [1.014, 3.471, 5.364], [5.138, 2.801, 2.265], [2.484, 10.352, 10.138], [0.393, 0.874, 0.293], [8.86, 3.814, 7.416], [5.791, 0.692, 6.27], [8.842, 9.823, 0.684], [3.152, 0.949, 1.692], [9.849, 7.224, 2.685], [4.729, 5.37, 5.68], [0.147, 5.633, 8.305], [6.391, 0.606, 1.196], [5.1, 6.333, 8.118], [9.699, 6.721, 0.008], [8.316, 1.368, 9.459], [0.993, 8.265, 0.47]], "Sn": [[1.166, 0.781, 9.069], [4.179, 2.571, 8.704], [1.201, 4.173, 9.228], [9.277, 5.881, 7.023], [10.634, 2.688, 1.394], [0.587, 6.374, 1.474], [3.614, 6.312, 9.569], [1.634, 10.143, 1.178], [3.821, 9.678, 8.84], [8.579, 7.95, 1.399], [4.835, 0.243, 2.463]]}}, "structure_relaxed_by_dft": {"cubic_cell_side_angstrom": 10.689, "positions_angstrom": {"Ga": [[4.567, 2.026, 5.373], [8.951, 9.318, 6.524], [5.798, 9.679, 5.559], [10.504, 10.478, 3.919], [8.123, 5.741, 10.138], [8.866, 3.091, 9.106], [3.363, 2.702, 0.988], [9.018, 10.338, 9.641], [2.277, 10.498, 5.717], [8.017, 0.317, 1.878]], "In": [[6.494, 7.864, 8.59], [6.83, 0.866, 7.987], [3.842, 7.284, 6.481], [6.681, 7.096, 4.266], [10.194, 2.346, 6.162], [1.861, 2.303, 3.753], [7.521, 1.403, 4.759], [8.977, 4.756, 3.805], [0.644, 7.381, 4.823], [3.289, 7.936, 3.487], [6.558, 2.687, 0.75], [2.69, 4.422, 5.96], [5.347, 7.556, 1.24], [5.21, 4.464, 3.554], [6.234, 4.669, 6.849], [0.487, 7.687, 9.067]], "O": [[10.12, 5.761, 5.219], [2.623, 7.784, 8.576], [0.391, 2.354, 8.078], [4.785, 6.479, 3.019], [4.724, 3.152, 10.488], [7.574, 5.776, 5.728], [7.747, 6.115, 8.367], [3.467, 0.708, 4.496], [4.938, 8.434, 9.977], [1.696, 5.609, 10.51], [2.48, 10.654, 7.569], [10.167, 9.063, 5.13], [7.345, 8.662, 5.81], [4.986, 8.973, 7.301], [8.982, 2.827, 4.542], [2.054, 6.341, 6.084], [7.15, 5.295, 3.013], [10.578, 9.925, 8.763], [4.917, 0.7, 8.985], [6.097, 2.991, 8.03], [9.746, 7.801, 7.44], [2.412, 8.725, 5.307], [10.292, 3.523, 10.257], [8.684, 10.686, 3.529], [0.298, 1.348, 2.816], [2.386, 2.39, 9.727], [0.751, 0.744, 5.306], [6.119, 3.038, 5.008], [6.085, 0.045, 3.88], [3.49, 2.55, 6.803], [7.716, 9.582, 8.5], [6.978, 8.303, 2.524], [8.619, 0.611, 6.51], [3.995, 9.186, 1.981], [4.5, 5.842, 0.454], [1.178, 9.514, 3.003], [10.23, 4.554, 2.108], [7.158, 7.197, 0.082], [4.94, 8.229, 4.831], [7.667, 4.009, 10.258], [1.741, 6.601, 3.107], [3.547, 3.379, 4.277], [3.012, 4.583, 8.38], [8.494, 2.107, 1.521], [1.822, 3.338, 1.73], [0.999, 3.472, 5.261], [5.022, 2.636, 2.255], [2.478, 10.274, 10.106], [0.33, 0.837, 0.242], [8.862, 3.765, 7.386], [5.763, 0.718, 6.237], [8.838, 9.748, 0.711], [3.019, 0.942, 1.679], [9.822, 7.15, 2.717], [4.69, 5.393, 5.616], [0.149, 5.59, 8.288], [6.309, 0.525, 1.149], [5.074, 6.306, 8.082], [9.664, 6.657, 0.032], [8.284, 1.368, 9.437], [0.996, 8.194, 0.483]], "Sn": [[1.21, 0.773, 9.02], [4.2, 2.603, 8.652], [1.178, 4.098, 9.162], [9.252, 5.841, 6.998], [10.504, 2.641, 1.386], [0.603, 6.277, 1.479], [3.584, 6.237, 9.523], [1.589, 10.085, 1.188], [3.848, 9.656, 8.823], [8.566, 7.881, 1.419], [4.75, 0.353, 2.486]]}}, "run_times": ["r²SCAN response to a field in our DFT code, 4 runs (98 to 103 atoms): 25 to 34 s each on one H100."]}